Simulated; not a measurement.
{"formula": "ZrGeF6", "space_group": "Cmme", "property": "electric field gradients and quadrupole couplings", "method": {"name": "r²SCAN+rVV10", "program": "dft", "known_error": "In our tests on 74 crystals, 83 quadrupole couplings of various elements lay typically 10% from the measured ones, and within 25% four times in five, though small ones can be far off."}, "notes": ["The gradients are for atoms at rest. Vzz is the tensor's principal value of largest size. A coupling is the size of eQVzz/h, for the isotope's tabulated quadrupole moment Q (Stone, IAEA, INDC(NDS)-0833, 2021). A site's number counts its element's sites in the structure's order.", "The remaining notes are on the crystal's structure and ground state.", "The gap of a halide in r²SCAN+rVV10 is typically 25 to 35% too narrow, by our tests."], "caution": "The crystal's structure or ground state is in some doubt; see the notes after the results.", "structure": {"cell": {"a": 7.236, "b": 11.092, "c": 5.272}, "sites": [["Zr", "4a", 0.25, 0, 0], ["Ge", "4g", 0, 0.25, 0.4365], ["F", "8m", 0, 0.0664, 0.8252], ["F", "16o", 0.1766, 0.1358, 0.2495]], "relaxed_in": "r²SCAN+rVV10", "starting_structure": "a guess, made by putting other elements into another crystal's structure, and relaxing or resizing it with learned potentials"}, "values": {"sites": {"Zr": {"Vzz_1e21_V_per_m2": 4.18, "asymmetry": 0.25, "isotope": "91Zr", "quadrupole_coupling_size_MHz": 17.8, "highest_NQR_line_MHz": 5.27}, "Ge": {"Vzz_1e21_V_per_m2": -5.51, "asymmetry": 0.21, "Vzz_axis": "along c", "isotope": "73Ge", "quadrupole_coupling_size_MHz": 26.1, "highest_NQR_line_MHz": 4.34}, "F1": {"Vzz_1e21_V_per_m2": 6.26, "asymmetry": 0.71}, "F2": {"Vzz_1e21_V_per_m2": 10.4, "asymmetry": 0.25}}}, "ground_state": {"method": "r²SCAN+rVV10", "program": "dft", "energy_above_hull_meV_per_atom": 43, "magnetic_order": "none"}, "notes_on_the_results": {"notes": ["By Löwdin's projections, Ge's p orbital along the axis of Vzz holds 0.45 electrons, and the two across it 0.33 each on average. These counts move charge from anions to cations, so they compare only between sites with like neighbours, and to about 0.03 electron. In our tests an imbalance of under 0.2 electron followed the gradient poorly.", "The remaining notes are on the crystal's structure and ground state.", "Another structure of this formula, one built by analogy with a form of ZrSnF₆, in space group P2/c, lies 25 meV per atom below the crystal."]}, "run_times": {"this_property": ["r²SCAN+rVV10 single point with electric field gradients (16 atoms, 192 k-points): 18 s on 4 vCPUs (AMD EPYC).", "r²SCAN+rVV10 single point (16 atoms, 192 k-points): 26 s on 4 vCPUs (AMD EPYC).", "Together these used 2.9 vCPU-minutes."]}}